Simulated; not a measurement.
{"material": "amorphous SiO₂/largely crystalline HfO₂ with an oxide layer of 75% In and 25% V", "family": "dipole layers between amorphous silica and largely crystalline hafnia", "design": {"dopant": "In", "codopant": "V", "share": 25}, "added_cations_1e14_per_cm2": {"In": 5.44, "V": 1.81}, "method": "Learned potentials made this structure. NEP89 quenched the two films, and PET-MAD relaxed them, and then, with every mass set to 25 u, melted the middle of the stack at 5000 K, held it at 3200 K for 4.5 ps, cooled it to 1400 K in 9 ps and then to 100 K, and relaxed it. r²SCAN at 500 eV (PAW, Γ point, dipole correction) then relaxed it for up to 12 steps, towards 0.12 eV/Å. Atoms tagged 0 stayed where the potentials put them, and those tagged 2 moved as one body. The undoped stacks' and crystalline oxides' values were calculated beforehand in the DFT code, with the same PAW files. A threshold shift is the vacuum step of a blank, which is the same stack with a layer of HfO₂, less this stack's.", "check_against_measurements": "This method missed its check: for six elements, differences between mean shifts were 0.32 V off, where 0.25 was allowed and predicting no change gives 0.44. That supports a large change's direction, and not its size. The other quantities are unchecked. No measured shift was compared for In. No measured shift was compared for V.", "limits": "There is no silicon channel, gate metal or fixed charge, and the layer was put at the interface by hand. The potentials have no explicit long-range electrostatics. PET-MAD's energies favour large dipoles more than r²SCAN's do, so it probably exaggerates differences between layers. The slab's free faces can set its gap. The melt's height is fixed by an assumed volume for each oxide, which the added thickness mostly repeats.", "note": "This is one small glass. Its step scatters from glass to glass by 0.6 to 1.2 V, depending on the layer, so only the mean of many is a prediction. A state's shares are as the DFT code divides it among the atoms, and another division would give other shares.", "zero_of_the_shifts": "The blank only adds HfO₂ to HfO₂, which should shift nothing, yet its vacuum step lies 0.26 ± 0.05 V from that of the stack with no layer, for an unknown cause. So the zero of these shifts is unsure by about that much, and those from the blank were mostly more negative than the measured ones. This layer's mean shift is negative from the blank and positive from the stack with no layer, so the calculation doesn't show which way it moves a threshold.", "threshold_shift_of_all_cells_V": {"mean": -0.093, "standard_error": 0.066, "cells": 123, "mean_from_the_stack_with_no_layer": 0.174}, "r2SCAN": {"vacuum_step_hafnia_less_silica_eV": -1.936, "slab_gap_eV": 2.177, "highest_filled_state_shares": {"O": 0.95, "Si": 0.05, "Hf": 0.0, "In": 0.0, "V": 0.0}, "lowest_empty_state_shares": {"O": 0.27, "Si": 0.01, "Hf": 0.01, "In": 0.01, "V": 0.7}, "threshold_shift_V": 1.052, "largest_force_left_eV_per_angstrom": 0.101, "dopants": {"In": {"effective_coordination_number": 5.11, "oxygen_bond_angstrom": 2.152, "share_of_its_oxygens_on_Si": 0.12, "share_of_its_oxygens_on_Hf": 0.79}, "V": {"effective_coordination_number": 3.77, "oxygen_bond_angstrom": 1.709, "share_of_its_oxygens_on_Si": 0.14, "share_of_its_oxygens_on_Hf": 0.29}}, "Si_O_Si_bridges": 47, "oxygens_on_one_Si": 3, "O_O_bonds": 0}, "structure_from_the_learned_potentials": {"cell_angstrom": [10.5, 10.5, 29.0], "elements": "O Si O O O O Si O O O Si O O Si O O Si Si Si O O Si O O O Si Si O Si O O O Si O O Si Si O O Si O Si O Si O O O O Si Si O O Si O O Si O O Si O O O O O O O Si O O O Si O O O Hf O O O O O Hf O O Hf O O Hf O O O Hf O O O Hf O O O Hf O Hf O O O O O O O O O O O Hf O O Hf Hf Hf O O Hf O O Hf Hf Hf Hf Hf Hf Hf O O O Hf Hf Hf O O O O O O Hf O O O O O O In In In O O O O In V In O O O In V O O", "tags": "0100100010110011011101001011001101001001100010000001001000010111011011111122122211121122122121122121112221121222221121222221212221111111211112121111111111111111111111", "positions_angstrom": [[7.891, 5.193, 6.309], [9.356, 1.802, 10.301], [6.822, 0.282, 8.039], [1.609, 0.13, 7.989], [1.718, 1.643, 10.289], [0.536, 1.276, 5.868], [8.693, 3.921, 6.973], [8.406, 7.182, 8.01], [3.157, 8.598, 12.304], [0.491, 7.145, 7.902], [8.977, 4.607, 10.083], [7.82, 1.822, 9.839], [2.058, 3.404, 5.359], [9.74, 7.282, 8.949], [9.723, 6.056, 10.069], [7.032, 8.784, 9.84], [4.563, 2.6, 8.247], [3.032, 7.404, 13.367], [3.379, 4.87, 11.56], [7.48, 4.693, 10.704], [5.439, 8.671, 7.742], [9.642, 9.415, 11.366], [3.94, 5.146, 5.22], [1.858, 6.798, 5.629], [3.115, 5.425, 10.06], [4.308, 0.776, 5.919], [6.207, 5.655, 10.804], [0.211, 9.218, 12.596], [6.03, 9.64, 8.892], [7.02, 7.79, 5.836], [5.559, 9.214, 12.018], [3.547, 0.512, 11.659], [7.302, 1.797, 8.305], [9.899, 8.612, 9.947], [4.41, 7.724, 5.474], [0.564, 7.515, 6.306], [6.852, 8.504, 11.431], [9.622, 7.086, 5.678], [4.414, 2.258, 5.17], [3.17, 1.914, 10.972], [9.608, 0.543, 11.262], [1.221, 1.483, 8.792], [6.127, 2.892, 8.345], [3.434, 6.524, 5.956], [5.084, 4.952, 11.848], [3.928, 3.719, 7.293], [5.436, 10.142, 5.562], [4.317, 1.161, 7.51], [8.194, 6.815, 6.43], [3.628, 3.622, 5.704], [8.135, 2.38, 7.021], [2.792, 5.893, 12.67], [0.884, 2.815, 6.288], [3.536, 6.479, 7.566], [10.112, 1.463, 8.919], [1.424, 10.497, 6.367], [8.848, 4.271, 8.534], [2.868, 0.084, 5.631], [5.616, 8.594, 6.125], [9.702, 3.331, 10.82], [0.703, 9.109, 6.049], [6.704, 6.899, 11.708], [3.012, 3.309, 11.872], [4.857, 10.209, 9.818], [10.112, 3.799, 6.2], [4.062, 2.514, 9.758], [3.933, 6.608, 9.187], [1.507, 2.741, 7.804], [5.492, 6.027, 9.415], [8.261, 8.93, 12.074], [4.126, 9.43, 11.17], [3.827, 7.995, 10.0], [3.205, 6.056, 16.535], [3.29, 1.451, 16.051], [10.126, 0.572, 22.3], [8.379, 9.956, 22.014], [0.879, 10.451, 15.165], [6.627, 9.634, 23.825], [8.377, 7.232, 21.822], [8.374, 1.982, 21.814], [5.046, 2.242, 16.26], [4.566, 8.71, 17.866], [8.419, 0.602, 18.259], [4.876, 8.486, 23.403], [10.002, 6.107, 20.1], [1.246, 8.639, 17.901], [1.375, 8.488, 23.406], [1.375, 4.709, 22.016], [1.576, 3.459, 17.736], [4.875, 9.957, 22.011], [8.375, 3.233, 23.4], [6.559, 3.34, 20.043], [8.376, 4.707, 22.014], [8.954, 0.306, 14.216], [8.404, 7.415, 19.723], [3.127, 1.941, 23.77], [3.13, 7.192, 23.778], [7.995, 2.892, 14.19], [6.626, 5.821, 22.305], [3.16, 0.86, 20.11], [8.278, 7.262, 16.339], [5.025, 6.078, 18.261], [4.874, 4.709, 22.015], [6.622, 7.193, 23.773], [6.625, 1.941, 23.768], [3.176, 6.057, 20.099], [8.767, 8.584, 17.942], [4.872, 7.233, 21.818], [1.296, 0.78, 18.151], [4.874, 1.982, 21.814], [10.122, 1.94, 23.773], [1.375, 9.958, 22.013], [3.125, 0.572, 22.299], [1.372, 7.235, 21.824], [10.144, 0.817, 20.169], [8.365, 2.145, 19.664], [8.377, 8.485, 23.404], [3.135, 4.92, 18.313], [3.124, 9.634, 23.826], [1.372, 1.985, 21.816], [4.874, 3.233, 23.4], [10.127, 9.632, 23.829], [10.123, 7.19, 23.782], [1.351, 7.418, 19.737], [10.125, 5.823, 22.308], [1.446, 2.268, 19.661], [1.374, 3.236, 23.402], [6.628, 0.57, 22.298], [3.124, 5.824, 22.307], [6.668, 9.96, 18.017], [3.052, 8.564, 19.948], [9.815, 2.185, 16.049], [6.619, 0.832, 20.136], [6.618, 4.756, 18.645], [4.814, 7.522, 19.711], [4.915, 2.09, 19.712], [6.625, 4.382, 23.828], [6.666, 6.1, 20.231], [6.61, 8.613, 19.548], [10.197, 3.268, 19.707], [5.001, 3.504, 17.881], [10.125, 4.381, 23.83], [10.159, 9.978, 18.596], [3.124, 4.382, 23.83], [9.6, 8.33, 15.174], [4.485, 7.124, 14.18], [7.993, 6.202, 18.102], [10.166, 8.642, 20.063], [3.19, 3.364, 19.754], [1.318, 7.006, 16.276], [5.54, 5.301, 14.024], [4.944, 7.318, 16.287], [5.066, 3.574, 14.878], [1.88, 7.73, 14.451], [9.98, 6.01, 16.437], [1.37, 5.974, 18.327], [10.073, 4.727, 18.159], [8.377, 1.718, 15.186], [3.063, 10.039, 18.38], [5.052, 0.812, 18.054], [6.701, 8.677, 16.445], [6.857, 1.266, 16.069], [1.331, 1.842, 16.265], [10.249, 9.64, 14.263], [8.202, 3.576, 18.126], [6.722, 6.159, 15.542]]}, "structure_after_r2SCAN": {"cell_angstrom": [10.5, 10.5, 29.0], "elements": "O Si O O O O Si O O O Si O O Si O O Si Si Si O O Si O O O Si Si O Si O O O Si O O Si Si O O Si O Si O Si O O O O Si Si O O Si O O Si O O Si O O O O O O O Si O O O Si O O O Hf O O O O O Hf O O Hf O O Hf O O O Hf O O O Hf O O O Hf O Hf O O O O O O O O O O O Hf O O Hf Hf Hf O O Hf O O Hf Hf Hf Hf Hf Hf Hf O O O Hf Hf Hf O O O O O O Hf O O O O O O In In In O O O O In V In O O O In V O O", "tags": "0100100010110011011101001011001101001001100010000001001000010111011011111122122211121122122121122121112221121222221121222221212221111111211112121111111111111111111111", "positions_angstrom": [[7.891, 5.193, 6.309], [9.347, 1.801, 10.309], [6.822, 0.282, 8.039], [1.609, 0.13, 7.989], [1.74, 1.602, 10.288], [0.536, 1.276, 5.868], [8.693, 3.921, 6.973], [8.406, 7.182, 8.01], [3.193, 8.629, 12.239], [0.491, 7.145, 7.902], [9.003, 4.606, 10.078], [7.816, 1.834, 9.838], [2.058, 3.404, 5.359], [9.74, 7.282, 8.949], [9.731, 6.066, 10.075], [7.036, 8.788, 9.836], [4.563, 2.6, 8.247], [3.102, 7.383, 13.233], [3.378, 4.846, 11.464], [7.506, 4.695, 10.698], [5.439, 8.671, 7.742], [9.644, 9.403, 11.301], [3.94, 5.146, 5.22], [1.858, 6.798, 5.629], [3.125, 5.402, 9.972], [4.308, 0.776, 5.919], [6.22, 5.638, 10.71], [0.322, 9.126, 12.403], [6.03, 9.64, 8.892], [7.02, 7.79, 5.836], [5.616, 9.249, 12.018], [3.609, 0.544, 11.678], [7.302, 1.797, 8.305], [9.883, 8.643, 9.873], [4.41, 7.724, 5.474], [0.564, 7.515, 6.306], [6.873, 8.482, 11.418], [9.622, 7.086, 5.678], [4.414, 2.258, 5.17], [3.181, 1.915, 10.965], [9.571, 0.528, 11.266], [1.221, 1.483, 8.792], [6.127, 2.892, 8.345], [3.434, 6.524, 5.956], [5.081, 4.896, 11.707], [3.928, 3.719, 7.293], [5.436, 10.142, 5.562], [4.317, 1.161, 7.51], [8.194, 6.815, 6.43], [3.628, 3.622, 5.704], [8.135, 2.38, 7.021], [2.8, 5.893, 12.55], [0.884, 2.815, 6.288], [3.536, 6.479, 7.566], [10.114, 1.461, 8.936], [1.424, 10.497, 6.367], [8.848, 4.271, 8.534], [2.868, 0.084, 5.631], [5.616, 8.594, 6.125], [9.719, 3.328, 10.819], [0.703, 9.109, 6.049], [6.651, 6.878, 11.661], [2.979, 3.312, 11.852], [4.856, 10.224, 9.807], [10.112, 3.799, 6.2], [4.061, 2.532, 9.758], [3.967, 6.603, 9.151], [1.507, 2.741, 7.804], [5.527, 6.001, 9.319], [8.308, 8.84, 12.05], [4.182, 9.462, 11.165], [3.916, 7.965, 10.001], [3.341, 5.884, 16.243], [3.446, 1.326, 15.769], [10.279, 0.394, 22.002], [8.531, 9.777, 21.715], [1.114, 10.312, 15.001], [6.779, 9.455, 23.527], [8.53, 7.054, 21.523], [8.527, 1.804, 21.516], [5.206, 2.091, 15.943], [4.724, 8.578, 17.612], [8.582, 0.448, 17.962], [5.028, 8.308, 23.104], [10.144, 5.925, 19.797], [1.397, 8.479, 17.64], [1.528, 8.31, 23.108], [1.527, 4.531, 21.718], [1.722, 3.312, 17.448], [5.028, 9.778, 21.712], [8.528, 3.055, 23.102], [6.704, 3.165, 19.743], [8.529, 4.529, 21.716], [9.197, 0.103, 14.098], [8.555, 7.242, 19.433], [3.28, 1.762, 23.471], [3.283, 7.014, 23.48], [8.194, 2.669, 13.83], [6.778, 5.643, 22.006], [3.314, 0.681, 19.815], [8.417, 7.1, 16.075], [5.175, 5.934, 17.964], [5.026, 4.53, 21.716], [6.775, 7.015, 23.475], [6.777, 1.763, 23.469], [3.342, 5.88, 19.807], [8.92, 8.416, 17.674], [5.024, 7.055, 21.52], [1.437, 0.629, 17.865], [5.026, 1.804, 21.516], [10.275, 1.761, 23.474], [1.528, 9.779, 21.715], [3.278, 0.394, 22.0], [1.525, 7.057, 21.525], [10.296, 0.643, 19.878], [8.515, 1.978, 19.371], [8.53, 8.307, 23.106], [3.293, 4.754, 18.021], [3.277, 9.456, 23.528], [1.525, 1.806, 21.518], [5.027, 3.055, 23.101], [10.28, 9.454, 23.531], [10.276, 7.012, 23.484], [1.501, 7.258, 19.457], [10.278, 5.645, 22.009], [1.598, 2.096, 19.377], [1.526, 3.057, 23.104], [6.78, 0.392, 22.0], [3.277, 5.645, 22.008], [6.828, 9.813, 17.757], [3.202, 8.393, 19.665], [9.972, 2.115, 15.772], [6.771, 0.651, 19.833], [6.758, 4.589, 18.348], [4.966, 7.361, 19.433], [5.063, 1.926, 19.411], [6.777, 4.203, 23.529], [6.814, 5.919, 19.938], [6.763, 8.44, 19.27], [10.351, 3.091, 19.422], [5.149, 3.346, 17.581], [10.278, 4.202, 23.532], [10.307, 9.808, 18.314], [3.276, 4.203, 23.531], [9.809, 8.158, 14.995], [4.566, 7.061, 13.981], [8.114, 6.045, 17.812], [10.317, 8.472, 19.784], [3.341, 3.187, 19.455], [1.437, 6.836, 16.055], [5.651, 5.232, 13.795], [5.078, 7.207, 16.046], [5.248, 3.473, 14.622], [1.953, 7.732, 14.311], [10.112, 5.827, 16.175], [1.528, 5.807, 18.062], [10.237, 4.529, 17.853], [8.557, 1.574, 14.918], [3.194, 9.879, 18.081], [5.219, 0.662, 17.755], [6.855, 8.533, 16.192], [7.033, 1.151, 15.784], [1.487, 1.728, 15.978], [10.5, 9.458, 14.114], [8.357, 3.416, 17.85], [6.854, 6.038, 15.273]]}, "run_times": ["melt and quench of 2 cells with the learned potential PET-MAD, 64 runs (166 atoms): 2,128 to 5,548 s each on 4 vCPUs (AMD EPYC, Intel Xeon).", "r²SCAN relaxation, 127 runs (166 atoms): 118 to 1,987 s each on 16 vCPUs (AMD EPYC, Intel Xeon).", "HSE06 single point, 4 runs (166 atoms): 522 to 996 s each on 16 vCPUs (AMD EPYC, Intel Xeon)."]}